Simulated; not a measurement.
{"formula": "Mg30CoFeO32", "space_group": "P4/mmm", "property": "effective masses", "method": {"name": "r²SCAN+U without spin–orbit coupling or phonons, as the bare bands' conductivity masses, averaged over each edge's carriers at 300 K", "program": "The DFT code and BoltzTraP2 26.3.1"}, "notes": ["A carrier's mass is the harmonic mean over directions.", "The distance to the next band is the least at one k-point, among the states within 0.1 eV of the edge.", "The masses are averaged over magnetic domains.", "A density-of-states mass is that of one band with both spins which would hold as many carriers.", "The moments are held in their order, which a real crystal may have lost at 300 K. Another order, even of nearly the same energy, can halve or double a heavy mass.", "Values are capped at 50 mₑ. A heavier mass is only rough, and the interpolation's noise can make it far too light.", "The calculated cell is nearly 32 copies of a smaller one. That folds the bands, so the next band can be the same one, brought from another wavevector.", "These masses can depend strongly on the U, and with the same U two codes differed by a quarter in one of our tests. Real carriers in such a crystal may hop as small polarons, which are left out.", "The remaining notes are on the crystal's structure and ground state.", "In our tests on oxides, the gap in r²SCAN with a U missed measured ones by 0.5 eV on average, and was about as often too wide as too narrow.", "r²SCAN+U can choose the wrong magnetic order, or give one to a crystal that really has none."], "caution": "Some of these results are doubtful; see the notes after them.", "structure": {"cell": {"a": 8.419, "c": 8.431}, "sites": [["Mg", "1a", 0, 0, 0], ["Mg", "1c", 0.5, 0.5, 0], ["Mg", "2e", 0, 0.5, 0.5], ["Mg", "2f", 0, 0.5, 0], ["Mg", "4j", 0.25, 0.25, 0], ["Mg", "4k", 0.2493, 0.2493, 0.5], ["Mg", "8s", 0.25, 0, 0.25], ["Mg", "8t", 0.25, 0.5, 0.2495], ["Co", "1b", 0, 0, 0.5], ["Fe", "1d", 0.5, 0.5, 0.5], ["O", "2g", 0, 0, 0.2471], ["O", "2h", 0.5, 0.5, 0.2434], ["O", "4i", 0, 0.5, 0.2497], ["O", "4l", 0.25, 0, 0], ["O", "4m", 0.2526, 0, 0.5], ["O", "4n", 0.2491, 0.5, 0], ["O", "4o", 0.2466, 0.5, 0.5], ["O", "8r", 0.2499, 0.2499, 0.2505]], "relaxed_in": "r²SCAN+U (U = 2.3 eV on Co and 2.5 eV on Fe)", "starting_structure": "a calculated one from the Materials Project"}, "values": {"electron_mass_mₑ": "over 50", "electron_masses_by_direction_mₑ": {"in the ab plane": "over 50", "along c": "over 50"}, "electron_density_of_states_mass_mₑ": 14, "effective_density_of_conduction_states_at_300_K_per_cm3": 1.3e+21, "distance_to_the_next_conduction_band_of_its_spin_eV": 1.19, "distance_to_the_conduction_bottom_of_the_other_spin_eV": 0.94, "hole_mass_mₑ": "over 50", "hole_masses_by_direction_mₑ": {"in the ab plane": "over 50", "along c": "over 50"}, "hole_density_of_states_mass_mₑ": 13, "effective_density_of_valence_states_at_300_K_per_cm3": 1.2e+21, "distance_to_the_next_valence_band_of_its_spin_eV": 1.37, "distance_to_the_valence_top_of_the_other_spin_eV": 0.97}, "ground_state": {"method": "r²SCAN+U", "program": "dft", "energy_above_hull_meV_per_atom": 6, "magnetic_order": "ferrimagnetic", "kind_of_order_is_decided_in_this_method": false}, "notes_on_the_results": {"notes": ["Electrons: 2600 mₑ in the ab plane and 1900 along c, with a harmonic mean of 2300. Their density-of-states mass, that of one band with both spins which would hold as many carriers as all their valleys do, is 14.2 mₑ. At the edge's own wavevector, the next band of its spin lies 1.19 eV higher. Among the states within 0.1 eV of the edge, that vertical distance is no smaller. The other spin's edge lies about 0.94 eV higher.", "Holes: 640 mₑ in the ab plane and 320 along c, with a harmonic mean of 480. Their density-of-states mass, that of one band with both spins which would hold as many carriers as all their valleys do, is 13.2 mₑ. At the edge's own wavevector, the next band of its spin lies 1.47 eV lower. Among the states within 0.1 eV of the edge, that vertical distance falls to about 1.37 eV. The other spin's edge lies about 0.97 eV lower.", "The remaining notes are on the crystal's structure and ground state.", "The lowest calculated mixture of competing phases rests on the fitted energy of Co, with which that metal's compounds are usually off by 0.1 eV for each of its atoms, and seldom by over 0.3. Alloys and other metal-rich compounds of Co are left out in r²SCAN+U, and one of them might lower the mixture.", "The magnetic order is undecided, since the lowest states are too close to rank with confidence."], "on_the_method": {"known_error": "We have no test on magnets or on bands as narrow as its electrons' and holes', whose masses depend strongly on the functional and the U, and whose real carriers often hop as small polarons."}}, "run_times": {"this_property": ["r²SCAN+U single point with band energies, 6 runs (64 atoms, 96 k-points, spin-polarised): from 67 s (bands at 40 k-points) to 7.8 min (bands at 160 k-points) on 16 vCPUs, summing to 27 min.", "BoltzTraP2, band interpolation and Boltzmann transport (64 atoms, 2 bands, 32 irreducible k-points): 2 s on 4 vCPUs (Intel Xeon).", "Together these used 7.1 vCPU-hours."]}}